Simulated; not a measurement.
{"material": "ZrVSi on AlGaN₂(000-1)", "family": "contacts to nitride semiconductors", "design": {"semiconductor": "AlGaN2", "face": "(000-1)", "contact": "ZrVSi"}, "name": "ZrVSi on AlGaN₂(000-1)", "semiconductor": "AlGaN2", "semiconductor_face": "(000-1)", "contact": "ZrVSi", "contact_structure": "relaxed from COD 9008332", "contact_space_group": "P4/nmm", "spin": "none, so any magnetic order is left out", "terminating_element": null, "segregated_element": null, "method": "Periodic cells of alternating semiconductor and contact, each with two interfaces and its own orientation of the contact, which takes the strain. The learned potential PET-MAD chose each cell's endings and arrangement. Our DFT code then relaxed all but the semiconductor's middle in r²SCAN (PAW, 480 eV). A barrier joins r²SCAN's Fermi level to the bulk's HSE06 band edges through the electrostatic potential in that middle, with spin–orbit coupling in the valence edge. It is the named face's, and the interface energy is the mean of that face's and the opposite one's. The interface energy is against the bulk semiconductor and the strained contact, whose strain energy is the learned potential's, at the chemical potentials given, which are in the middle of any range that is left free, and against the pure element for any added atoms. That with no reservoir has each cell at the potentials that favour it least, of those that the two crystals allow with the difference between the two mixed elements held as given. A relaxation has settled once its forces are under 0.12 eV/Å and the next step promises under 0.03 eV, or once they are under 0.35 eV/Å and two steps have gained under 0.03 eV.", "check_against_measurements": {"summary": "This method failed its comparison with measurements on such contacts. Against published electron barriers of 13 contacts on GaN and AlN, it was 1.16 eV off (root mean square), though studies of n-type and p-type layers differ by more than that among themselves. Within one study, the difference between two contacts was 1.00 eV off, which is worse than the 0.42 eV of predicting none. AlGaN₂, BN, most compounds and interface energies are unchecked. That comparison came before the search was made to favour stoichiometric faces, and a rerun of most of its cases was still worse than predicting none. The calculated gaps of GaN and AlN are 3.15 and 5.61 eV, against a measured 3.43 (Liu et al., MRS Proceedings) and 6.02 (Physical Review B 82, 075208, 2010). So these values are this method's, and aren't known to be a real contact's.", "properties": {}}, "notes": ["with one cell, the barrier is that of the arrangement found, and another search could give a different one", "across this face the ordered alloy is a stack of pure planes, and each face is tried with only three of its four endings, so which parent compound's layer the contact meets, and a surplus of up to a plane, needn't be a preference", "on this polar face the barrier is rough, as the potential's slope in the semiconductor's middle is followed in a straight line to the face", "every interface is clean and at 0 K; the search lets the outer 3 to 4 Å of each crystal mix, which for a reactive metal can take up most or all of the contact, as that may be only 11 Å thick", "the search is short and can miss the lowest arrangement, and the barriers have no image lowering or band bending", "the k-mesh is shifted to leave out the zone's centre, so states at a band's very edge aren't sampled; a negative barrier means that the Fermi level lies in the band, and its size is rough", "VASP supplied the band edges' small steps from the k-mesh to the true extrema, and the spin–orbit shift", "the two mixed elements' chemical potentials differ as the energies of formation of AlN and GaN do, or as nearly as the contact allows", "in choosing the cells, any more or less N than a stoichiometric face has was priced at whichever end of the semiconductor's range of chemical potentials favours it least", "AlGaN₂ is an ordered crystal, which stands for the alloy with equal parts", "the search could add or remove outer atoms, so the element that meets the contact needn't be the one that usually ends this face"], "electron_barrier_eV": 1.66, "hole_barrier_eV": 2.52, "hse06_band_gap_eV": 4.18, "interface_energy_J_per_m2": 0.54, "interface_energy_with_no_reservoir_J_per_m2": 2.42, "values_are": "means over the cells", "cells_without_a_result": 0, "barrier_standard_error_eV": 0.27, "barrier_standard_error_is": "from the 0.27 eV by which such a contact's cells usually scatter", "chemical_potentials_against_the_elements_eV": {"Al": -2.6, "Ga": -0.65, "N": -0.65, "Zr": -0.81, "V": -0.81, "Si": -0.81}, "cells": [{"contact_face": "(001)", "contact_strains_percent": [4.7, 0.8], "area_angstrom2": 42.8, "formula": "Al20Ga21N44Si14V12Zr18", "electron_barrier_eV": 1.66, "hole_barrier_eV": 2.52, "interface_energy_J_per_m2": 0.54, "rough_electron_barrier_at_the_opposite_face_eV": 1.48, "k_mesh": [6, 4, 1], "largest_force_eV_per_angstrom": 0.07, "relaxation_settled": true, "thickest_mixed_layer_angstrom": 0.7, "contact_atoms": 44, "contact_atoms_over_3.6_angstrom_from_the_semiconductors": 30, "structure_from_the_learned_potential": {"lattice_angstrom": [[4.718, 2.724, 0.0], [-6.291, 5.448, 0.0], [-1.897, 2.258, 39.654]], "species": ["Si", "Si", "Si", "Zr", "Zr", "Zr", "N", "Zr", "Zr", "Zr", "N", "N", "Ga", "Ga", "Ga", "N", "N", "N", "N", "N", "Ga", "Ga", "Ga", "Al", "Al", "Al", "Al", "Al", "N", "N", "N", "N", "N", "Ga", "Ga", "Ga", "Ga", "Ga", "N", "N", "N", "N", "N", "Al", "Al", "Al", "Al", "Al", "N", "N", "N", "N", "N", "Ga", "Ga", "Ga", "Ga", "Ga", "N", "N", "N", "N", "N", "Al", "Al", "Al", "Al", "Al", "N", "N", "N", "N", "N", "Ga", "Ga", "Ga", "Ga", "Ga", "N", "N", "N", "N", "N", "Al", "Al", "Al", "Al", "Al", "N", "N", "N", "N", "N", "Si", "Si", "Zr", "Zr", "Zr", "N", "Zr", "Zr", "Zr", "Si", "Si", "Si", "V", "V", "V", "V", "V", "V", "Si", "Si", "Si", "Zr", "Zr", "Zr", "Zr", "Zr", "Zr", "Si", "Si", "Si", "V", "V", "V", "V", "V", "V"], "cartesian_positions_angstrom": [[0.158, 4.686, -13.367], [-1.018, 0.861, -13.446], [-3.57, 5.453, -13.312], [-1.255, 6.842, -12.617], [1.317, 2.319, -12.608], [-2.145, 3.174, -12.376], [-0.33, 2.648, -11.145], [-3.472, 5.551, -10.545], [-0.003, 4.924, -10.517], [-0.715, 0.637, -10.579], [-1.573, 6.545, -10.173], [-3.135, 3.556, -10.083], [1.416, 2.604, -9.859], [-3.082, 3.602, -8.058], [-1.557, 6.413, -8.048], [0.009, 5.478, -7.394], [-3.126, 5.447, -7.429], [-0.008, -0.015, -7.271], [1.588, 2.707, -7.102], [-1.568, 2.731, -7.279], [-4.77, 6.394, -7.916], [3.096, 3.617, -7.9], [0.056, 3.588, -7.889], [-3.14, 5.443, -5.434], [-1.576, 2.731, -5.369], [-0.001, 5.459, -5.42], [0.0, -0.009, -5.363], [1.58, 2.72, -5.272], [-4.706, 6.329, -4.812], [-3.155, 3.638, -4.85], [-1.579, 6.343, -4.849], [3.163, 3.643, -4.792], [-0.01, 3.652, -4.813], [-4.718, 6.356, -2.846], [-3.145, 3.632, -2.846], [-1.573, 6.356, -2.846], [3.145, 3.632, -2.846], [0.0, 3.632, -2.846], [-3.145, 5.448, -2.178], [-1.573, 2.724, -2.178], [0.0, 5.448, -2.178], [0.0, 0.0, -2.178], [1.573, 2.724, -2.178], [-3.145, 5.448, -0.286], [-1.573, 2.724, -0.286], [0.0, 5.448, -0.286], [0.0, 0.0, -0.286], [1.573, 2.724, -0.286], [-4.718, 6.356, 0.286], [-3.145, 3.632, 0.286], [-1.573, 6.356, 0.286], [3.145, 3.632, 0.286], [0.0, 3.632, 0.286], [-4.718, 6.356, 2.252], [-3.145, 3.632, 2.252], [-1.573, 6.356, 2.252], [3.145, 3.632, 2.252], [0.0, 3.632, 2.252], [-3.145, 5.448, 2.919], [-1.573, 2.724, 2.919], [0.0, 5.448, 2.919], [0.0, 0.0, 2.919], [1.573, 2.724, 2.919], [-3.147, 5.451, 4.804], [-1.569, 2.721, 4.806], [0.002, 5.446, 4.804], [-0.0, 0.005, 4.806], [1.574, 2.724, 4.806], [-4.72, 6.359, 5.4], [-3.142, 3.631, 5.383], [-1.572, 6.359, 5.383], [3.142, 3.63, 5.404], [0.002, 3.629, 5.399], [-3.133, 3.629, 7.323], [-1.571, 6.37, 7.323], [0.006, 3.622, 7.353], [1.566, 0.92, 7.354], [3.131, 3.625, 7.361], [0.001, 5.459, 7.996], [-3.137, 5.446, 7.998], [-1.574, 2.721, 8.035], [-0.005, 0.003, 8.036], [1.567, 2.722, 8.079], [0.0, 5.433, 9.846], [-3.159, 5.457, 9.848], [-1.533, 2.706, 9.911], [0.003, 0.044, 9.912], [1.555, 2.716, 9.989], [-3.142, 3.628, 10.463], [-1.574, 6.363, 10.464], [-0.028, 3.682, 10.519], [-4.689, 6.309, 10.519], [3.144, 3.633, 10.565], [-2.979, 3.366, 12.248], [-1.722, 6.637, 12.25], [-4.432, 5.93, 12.711], [-0.23, 4.1, 12.713], [3.012, 3.56, 12.776], [1.158, 2.484, 12.952], [-2.825, 3.212, 14.908], [-1.772, 6.843, 14.91], [0.794, 2.274, 15.081], [-4.148, 5.475, 15.645], [-0.479, 4.562, 15.645], [3.167, 3.644, 15.723], [0.3, 0.445, 17.448], [-2.314, 5.02, 17.421], [1.325, 4.128, 17.452], [2.67, 1.811, 17.453], [0.048, 6.382, 17.419], [-1.042, 2.76, 17.449], [0.815, 2.286, 19.174], [-1.785, 6.824, 19.192], [-2.853, 3.205, 19.195], [-4.148, 5.476, 19.969], [-0.489, 4.558, 19.971], [3.176, 3.648, 19.966], [0.82, 2.291, 22.036], [-1.772, 6.848, 22.039], [-2.864, 3.19, 22.044], [-4.121, 5.49, 22.816], [-0.518, 4.555, 22.823], [3.181, 3.646, 22.816], [0.358, 0.52, 24.556], [-2.322, 5.043, 24.6], [1.284, 4.031, 24.54], [2.69, 1.855, 24.583], [0.03, 6.404, 24.545], [-1.041, 2.71, 24.557]]}, "structure_relaxed_in_r2scan": {"lattice_angstrom": [[4.718, 2.724, 0.0], [-6.291, 5.448, 0.0], [-1.857, 2.247, 39.665]], "species": ["Si", "Si", "Si", "Zr", "Zr", "Zr", "N", "Zr", "Zr", "Zr", "N", "N", "Ga", "Ga", "Ga", "N", "N", "N", "N", "N", "Ga", "Ga", "Ga", "Al", "Al", "Al", "Al", "Al", "N", "N", "N", "N", "N", "Ga", "Ga", "Ga", "Ga", "Ga", "N", "N", "N", "N", "N", "Al", "Al", "Al", "Al", "Al", "N", "N", "N", "N", "N", "Ga", "Ga", "Ga", "Ga", "Ga", "N", "N", "N", "N", "N", "Al", "Al", "Al", "Al", "Al", "N", "N", "N", "N", "N", "Ga", "Ga", "Ga", "Ga", "Ga", "N", "N", "N", "N", "N", "Al", "Al", "Al", "Al", "Al", "N", "N", "N", "N", "N", "Si", "Si", "Zr", "Zr", "Zr", "N", "Zr", "Zr", "Zr", "Si", "Si", "Si", "V", "V", "V", "V", "V", "V", "Si", "Si", "Si", "Zr", "Zr", "Zr", "Zr", "Zr", "Zr", "Si", "Si", "Si", "V", "V", "V", "V", "V", "V"], "cartesian_positions_angstrom": [[0.16, 4.712, -13.374], [-1.036, 0.888, -13.46], [-3.602, 5.468, -13.313], [-1.291, 6.852, -12.622], [1.319, 2.355, -12.605], [-2.162, 3.189, -12.348], [-0.36, 2.709, -11.136], [-3.472, 5.578, -10.5], [-0.05, 4.951, -10.508], [-0.71, 0.692, -10.615], [-1.59, 6.548, -10.13], [-3.147, 3.569, -10.098], [1.423, 2.644, -9.876], [-3.08, 3.584, -8.079], [-1.559, 6.426, -8.045], [0.007, 5.471, -7.388], [-3.133, 5.444, -7.434], [0.004, -0.016, -7.242], [1.603, 2.718, -7.096], [-1.561, 2.73, -7.28], [-4.783, 6.415, -7.914], [3.114, 3.611, -7.943], [0.071, 3.572, -7.911], [-3.144, 5.442, -5.448], [-1.574, 2.728, -5.386], [-0.002, 5.454, -5.434], [-0.0, -0.009, -5.362], [1.582, 2.723, -5.279], [-4.705, 6.332, -4.799], [-3.156, 3.636, -4.843], [-1.579, 6.339, -4.835], [3.165, 3.646, -4.779], [-0.009, 3.65, -4.802], [-4.718, 6.356, -2.846], [-3.145, 3.632, -2.846], [-1.573, 6.356, -2.846], [3.145, 3.632, -2.846], [0.0, 3.632, -2.846], [-3.145, 5.448, -2.178], [-1.573, 2.724, -2.178], [0.0, 5.448, -2.178], [0.0, 0.0, -2.178], [1.573, 2.724, -2.178], [-3.145, 5.448, -0.286], [-1.573, 2.724, -0.286], [0.0, 5.448, -0.286], [0.0, 0.0, -0.286], [1.573, 2.724, -0.286], [-4.718, 6.356, 0.286], [-3.145, 3.632, 0.286], [-1.573, 6.356, 0.286], [3.145, 3.632, 0.286], [0.0, 3.632, 0.286], [-4.718, 6.356, 2.252], [-3.145, 3.632, 2.252], [-1.573, 6.356, 2.252], [3.145, 3.632, 2.252], [0.0, 3.632, 2.252], [-3.145, 5.448, 2.919], [-1.573, 2.724, 2.919], [0.0, 5.448, 2.919], [0.0, 0.0, 2.919], [1.573, 2.724, 2.919], [-3.155, 5.446, 4.811], [-1.578, 2.717, 4.814], [-0.007, 5.441, 4.811], [-0.009, -0.001, 4.814], [1.565, 2.72, 4.812], [-4.728, 6.354, 5.392], [-3.152, 3.627, 5.377], [-1.58, 6.353, 5.377], [3.132, 3.625, 5.394], [-0.007, 3.624, 5.392], [-3.153, 3.618, 7.329], [-1.589, 6.358, 7.329], [-0.009, 3.612, 7.359], [1.551, 0.911, 7.358], [3.111, 3.613, 7.364], [-0.019, 5.447, 7.985], [-3.156, 5.433, 7.985], [-1.59, 2.709, 8.009], [-0.021, -0.007, 8.009], [1.548, 2.71, 8.066], [-0.028, 5.419, 9.857], [-3.184, 5.439, 9.856], [-1.562, 2.685, 9.903], [-0.029, 0.029, 9.903], [1.533, 2.702, 10.011], [-3.167, 3.61, 10.434], [-1.603, 6.35, 10.436], [-0.066, 3.664, 10.496], [-4.723, 6.283, 10.498], [3.125, 3.62, 10.527], [-3.041, 3.276, 12.218], [-1.82, 6.623, 12.222], [-4.466, 5.954, 12.722], [-0.231, 4.053, 12.726], [3.009, 3.556, 12.797], [1.188, 2.504, 12.887], [-2.714, 3.266, 14.856], [-1.677, 6.917, 14.856], [0.866, 2.32, 15.087], [-4.063, 5.511, 15.673], [-0.41, 4.624, 15.672], [3.224, 3.682, 15.721], [0.356, 0.464, 17.428], [-2.242, 5.053, 17.418], [1.375, 4.145, 17.443], [2.716, 1.851, 17.448], [0.112, 6.428, 17.42], [-1.008, 2.797, 17.436], [0.849, 2.309, 19.158], [-1.741, 6.858, 19.178], [-2.81, 3.23, 19.181], [-4.11, 5.5, 19.982], [-0.451, 4.581, 19.983], [3.208, 3.669, 19.977], [0.849, 2.311, 22.032], [-1.737, 6.868, 22.036], [-2.837, 3.208, 22.037], [-4.087, 5.513, 22.84], [-0.492, 4.567, 22.835], [3.204, 3.665, 22.837], [0.383, 0.54, 24.568], [-2.272, 5.065, 24.617], [1.293, 4.034, 24.552], [2.718, 1.878, 24.605], [0.069, 6.42, 24.551], [-1.022, 2.722, 24.58]]}}], "notes_on_the_results": {"notes": ["the search could add or remove atoms at the chemical potentials given, as if from a reservoir, and the interface energy includes what that gained; had the two crystals been their only source, with pure elements left over or the alloy's proportions shifted, the same cells would give 2.42 J/m², or less if those elements reacted in turn"]}, "run_times": ["structure search with the learned potential PET-MAD (129 atoms): 417 s on 16 vCPUs (Intel Xeon).", "r²SCAN relaxation in our DFT code (129 atoms): 202 s on 16 vCPUs (AMD EPYC).", "r²SCAN single point in our DFT code (129 atoms): 431 s on 16 vCPUs (AMD EPYC)."]}